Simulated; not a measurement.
{"formula": "In3AlAs4", "space_group": "P-43m", "property": "a dopant's or impurity's charge states, levels and formation energy", "of": {"defect": "Ir on Al's site"}, "series": ["Guests on Al's site in In3AlAs4 (P-43m)", "Ir on Al's site in different crystals"], "results": {"r²SCAN+rVV10": {"method": {"name": "r²SCAN+rVV10 supercell at one k-point, searched from several starting structures in PBEsol, corrected for its size, and set against HSE06's band edges, with the energies of the states that are stable or nearly so from a larger supercell of 96 atoms at four k-points", "program": "VASP 6.6.1 for the supercells and the alignment of the band edges, and our DFT code for the host's permittivities, gap in HSE06 and competing phases, with our own scripts for the search, the relaxations and the size correction", "known_error": "As it's run here, against 33 measured levels of 4d and 5d metals on a site (21 in Si or Ge), this method was 0.18 eV off on average, or 14% of the gap (35% at worst), and mostly too high, where guessing mid-gap is 26% off. Any that it didn't find in the gap (5) count as at its edge. That passed our mark. The tests of the method as it's run here weren't blind: the calculation, and our rules for which values count, were refined after results on those cases had been seen, though nothing was fitted to them. Formation energies were checked only for 8 interstitial 3d metals in Si, and were 0.43 eV (16%) from measured ones on average, and mostly too low.", "formation_energies": "They are VASP's, all raised by 0.06 eV, which is our DFT code's difference from it on single points at a charge of +1, each with its own elements. That is because VASP's PAW files here are lighter."}, "values": {"host_band_gap_in_HSE06_eV": 1.04, "stable_charges": [2, 1, 0, -1], "transition_levels": [{"charges": "+2/+1", "above_valence_band_eV": 0.34, "below_conduction_band_eV": 0.7}, {"charges": "+1/0", "above_valence_band_eV": 0.69, "below_conduction_band_eV": 0.35}, {"charges": "0/-1", "above_valence_band_eV": 0.95, "below_conduction_band_eV": 0.09}], "formation_energy_with_fermi_level_at_valence_band_top_eV": {"+3": 2.92, "+2": 2.08, "+1": 2.42, "0": 3.1, "-1": 4.05, "-2": 5.54}, "formation_energy_with_fermi_level_in_mid_gap_eV": 2.94, "growth_for_these_energies": {"favours_the_defect": "most", "chemical_potentials_from_elements_at_0_K_eV": {"Ir": -1.1, "Al": -0.93}, "in_equilibrium_with": ["the phases into which the crystal would decompose, in its place", "solid IrAs₂ from the Materials Project", "solid AlAs from the Materials Project", "solid IrAl from the Materials Project"]}, "unpaired_electrons": {"+2": 0, "+1": 1, "0": null, "-1": null}, "capture_of_a_carrier": {"check_of_the_relaxation_energy": {"method": "r²SCAN+rVV10 in VASP, on its own structures, corrected for each cell's size", "in_the_first_supercell_at_one_k_point_eV": 0.12, "in_96_atoms_with_four_k_points_eV": 0.09}, "charge_before": 0, "captures": "hole", "zero_phonon_line_eV": 0.68, "relaxation_energy_eV": 0.12, "mean_phonon_energy_meV": 20, "huang_rhys_factor": 6.3, "classical_barrier_to_nonradiative_capture_eV": 0.63, "emission_peak_if_radiative_eV": 0.56, "emission_width_at_300_K_eV": 0.19}}, "bader_charges": {"method": "Bader's partition of r²SCAN+rVV10's density in our DFT code, on VASP's structures and spins, in units of e. They are usually much smaller than formal charges.", "by_the_cell's_charge": {"+2": {"guest": -0.21, "atom_that_it_replaces": 2.08, "nearest_neighbours": [{"element": "As", "count": 4, "mean_charge": -0.43, "in_the_perfect_crystal": -1.15}]}, "+1": {"guest": -0.22, "atom_that_it_replaces": 2.08, "nearest_neighbours": [{"element": "As", "count": 4, "mean_charge": -0.48, "in_the_perfect_crystal": -1.15}]}, "0": {"guest": -0.21, "atom_that_it_replaces": 2.08, "nearest_neighbours": [{"element": "As", "count": 4, "mean_charge": -0.54, "in_the_perfect_crystal": -1.15}]}, "−1": {"guest": -0.23, "atom_that_it_replaces": 2.08, "nearest_neighbours": [{"element": "As", "count": 4, "mean_charge": -0.58, "in_the_perfect_crystal": -1.15}]}}}, "second_code": {"method": "Our DFT code repeated the stable states in r²SCAN+rVV10 as single points on VASP's structures and spins, with its own PAW files and its own energies of the elements. It then searched each for a lower electronic state, with the spin free and the atoms held. The structures, the band edges, any change in a larger supercell and any hydrogen-like estimate are taken from the first calculation, so those aren't checked.", "levels_above_valence_band": {"(+2/+1)": {"VASP_eV": 0.34, "dft_eV": 0.34, "difference_as_percent_of_the_gap": 0.2}, "(+1/0)": {"VASP_eV": 0.69, "dft_eV": 0.7, "difference_as_percent_of_the_gap": 1.1}, "(0/−1)": {"VASP_eV": 0.95, "dft_eV": 0.95, "difference_as_percent_of_the_gap": 0.2}}, "formation_energy_from_the_elements_in_mid_gap": {"VASP_eV": 2.71, "dft_eV": 2.77, "difference_as_percent": 2.2}, "search_by_charge": {"+2": "It found no state more than 0.05 eV lower.", "+1": "It found no state more than 0.05 eV lower.", "0": "It found no state more than 0.05 eV lower.", "−1": "It found no state more than 0.05 eV lower."}}, "g0w0": {"method": "Our DFT code ran G₀W₀ from r²SCAN, without spin–orbit coupling, on the host's own cell, with a k-mesh of 3×3×3, and on the defect's closed shells, with the supercell's 48 sites and one k-point. A closed shell's quasiparticle gives the level with the atoms held, and our own code corrects that for the cell's size, taking its charge as a point. VASP's energy of the relaxation that follows is added where an electron leaves, and subtracted where one arrives. A level that takes several electrons at once is the mean of its steps. These levels weren't converged in the cell's size or checked against measurements, and a d or f level can depend strongly on the functional from which G₀W₀ starts.", "host's_gap_eV": 1.07, "levels": {"(+2/+1)": {"r²SCAN+rVV10's_level_as_percent_of_HSE06's_gap": 32, "G₀W₀'s_level_above_its_valence_band_eV": 0.36, "as_percent_of_its_gap": 34, "steps": [{"from_charge": 2, "to_charge": 1, "G₀W₀'s_level_with_the_atoms_held_eV": 0.34, "r²SCAN+rVV10's_relaxation_energy_eV": 0.12, "change_in_a_larger_supercell_eV": 0.14}]}}}}, "HSE06": {"method": {"name": "HSE06 supercell at one k-point, with the atoms relaxed from where r²SCAN+rVV10 left them after a search in PBEsol, and corrected for its size, with r²SCAN+rVV10's changes of energy in a larger supercell of 96 atoms at four k-points", "program": "Our DFT code, after the semilocal runs in VASP 6.6.1, with our own scripts for the search, the relaxations and the size correction", "known_error": "As it's run here, against 33 measured levels of 4d and 5d metals on a site (21 in Si or Ge), this method was 0.12 eV off on average, or 10% of the gap (32% at worst), and mostly too high, where guessing mid-gap is 26% off. Any that it didn't find in the gap (6) count as at its edge. That passed our mark. The tests of the method as it's run here weren't blind: the calculation, and our rules for which values count, were refined after results on those cases had been seen, though nothing was fitted to them."}, "values": {"host_band_gap_eV": 1.04, "stable_charges": [2, 1, 0, -1], "transition_levels": [{"charges": "+2/+1", "above_valence_band_eV": 0.27, "below_conduction_band_eV": 0.77}, {"charges": "+1/0", "above_valence_band_eV": 0.63, "below_conduction_band_eV": 0.4}, {"charges": "0/-1", "above_valence_band_eV": 0.92, "below_conduction_band_eV": 0.12}], "capture_of_a_carrier": {"check_of_the_relaxation_energy": {"method": "r²SCAN+rVV10 in VASP, on its own structures, corrected for each cell's size", "in_the_first_supercell_at_one_k_point_eV": 0.12, "in_96_atoms_with_four_k_points_eV": 0.09}, "charge_before": 0, "captures": "hole", "zero_phonon_line_eV": 0.63, "relaxation_energy_eV": 0.15, "mean_phonon_energy_meV": 20, "huang_rhys_factor": 7.7, "classical_barrier_to_nonradiative_capture_eV": 0.38, "emission_peak_if_radiative_eV": 0.48, "emission_width_at_300_K_eV": 0.21}}}, "DD-RSH-CAM": {"method": {"name": "DD-RSH-CAM supercell at one k-point, with the atoms relaxed from where r²SCAN+rVV10 left them after a search in PBEsol, and corrected for its size, with r²SCAN+rVV10's changes of energy in a larger supercell of 96 atoms at four k-points", "program": "Our DFT code, after the semilocal runs in VASP 6.6.1, with our own scripts for the search, the relaxations and the size correction", "known_error": "As it's run here, against 31 measured levels of 4d and 5d metals on a site (21 in Si or Ge), this method was 0.17 eV off on average, or 13% of the gap (32% at worst), and mostly too high, where guessing mid-gap is 25% off. Any that it didn't find in the gap (6) count as at its edge. That passed our mark. It gave no value for 2 more. The tests of the method as it's run here weren't blind: the calculation, and our rules for which values count, were refined after results on those cases had been seen, though nothing was fitted to them."}, "values": {"host_band_gap_eV": 1.15, "stable_charges": [2, 1, 0, -1], "transition_levels": [{"charges": "+2/+1", "above_valence_band_eV": 0.28, "below_conduction_band_eV": 0.87}, {"charges": "+1/0", "above_valence_band_eV": 0.64, "below_conduction_band_eV": 0.52}, {"charges": "0/-1", "above_valence_band_eV": 0.89, "below_conduction_band_eV": 0.26}], "capture_of_a_carrier": {"check_of_the_relaxation_energy": {"method": "r²SCAN+rVV10 in VASP, on its own structures, corrected for each cell's size", "in_the_first_supercell_at_one_k_point_eV": 0.12, "in_96_atoms_with_four_k_points_eV": 0.09}, "charge_before": 0, "captures": "hole", "zero_phonon_line_eV": 0.64, "relaxation_energy_eV": 0.15, "mean_phonon_energy_meV": 20, "huang_rhys_factor": 7.3, "classical_barrier_to_nonradiative_capture_eV": 0.41, "emission_peak_if_radiative_eV": 0.49, "emission_width_at_300_K_eV": 0.21}}}}, "agreement": "The functionals r²SCAN+rVV10, HSE06 and DD-RSH-CAM agree that this defect can turn positive (a donor level) or negative (an acceptor level), and that it is stable at a charge of +2, +1, 0 and −1. A level counts here however deep it is, and needn't dope the crystal. Of the levels that can be compared, (0/−1) differs most: r²SCAN+rVV10, HSE06 and DD-RSH-CAM put it 91%, 88% and 77% of the way up their gaps, and differ by 14% of the gap. These results aren't independent: the hybrids start from r²SCAN+rVV10's structures and spins, or from each other's, and try no other charge, and r²SCAN+rVV10 takes HSE06's band edges.", "formation_energy_from_the_elements_in_mid_gap": {"about": "The guest comes from its element at 0 K, and any atom that it replaces returns to its own, so no compound limits their chemical potentials. The Fermi level is in the middle of HSE06's gap, and each method has its own lowest charge there. The elements have r²SCAN's structures and magnetic orders in each method, but for weak moments and moves worth under 0.05 eV, and any change that r²SCAN found in a larger supercell is added in each. Unless it's noted otherwise, the r²SCAN and rev-vdW-DF2 values are VASP's, shifted by our DFT code's difference from it on single points in r²SCAN. The HSE06 value comes from the same code and supercells as its levels, with no dispersion forces. The rev-vdW-DF2 value comes from single points in VASP on r²SCAN's structures and spins, at each charge within 0.5 eV of the lowest in r²SCAN. HSE06's and rev-vdW-DF2's formation energies haven't been checked against measurements. HSE06's value rests on elemental Ir, and a hybrid is poorly suited to a metal with partly filled d bands.", "r²SCAN+rVV10": {"program": "VASP, shifted towards our DFT code", "charge": 1, "energy_eV": 2.77}, "HSE06": {"program": "our DFT code", "charge": 1, "energy_eV": 2.62, "by_charge_with_fermi_level_at_valence_band_top_eV": {"+2": 1.84, "+1": 2.1, "0": 2.74, "−1": 3.66}}, "rev-vdW-DF2": {"program": "VASP, shifted towards our DFT code", "charge": 1, "energy_eV": 2.53}, "agreement": {"on_the_sign": "they agree", "spread_eV": 0.24, "spread_as_percent_of_the_mean_size": 9}}, "explaining_quantities": {"about": "These are for the first supercell, and the charges that came out stable, except those whose energy is only an estimate. Each functional relaxes from the last one's structure, and stops once it's predicted to gain under 8 meV more (16 in r²SCAN, after its first step), so distances may be a few hundredths of an Å off its own minimum, or still the last one's. One k-point can split bonds that should be equal, by as much as 6% for a soft centre in a narrow gap, and so a splitting of that size doesn't show a real distortion. A guest's move off its site may be false too. Orbitals are Kohn–Sham ones at the supercell's one k-point, which misses the band edges, and count from that functional's own valence-band top with no correction for the cell's charge, so they aren't transition levels. The nearest atoms needn't all be bonded.", "host_band_edges_on_r²SCAN+rVV10's_structure_with_the_mean_potentials_aligned": {"r²SCAN+rVV10": {"valence_band_top_eV": 0.0, "conduction_band_bottom_eV": 0.74}, "HSE06": {"valence_band_top_eV": -0.17, "conduction_band_bottom_eV": 0.87}}, "host_static_permittivity_in_r²SCAN_principal_values": [13.6, 13.6, 13.6], "r²SCAN+rVV10": {"moments_and_shares": "within VASP's atomic spheres", "nearest_atoms_of_the_replaced_atom_Å": {"As": [2.48, 2.48, 2.48, 2.48]}, "by_charge": {"+2": {"no_atom_moved_in_this_functional": true, "nearest_atoms_Å": {"As": [2.36, 2.36, 2.37, 2.37]}, "guest_off_its_site_Å": 0.01, "largest_move_of_a_host_atom_Å": 0.12, "the_cell's_moment_μB": 0, "highest_filled_orbital": {"eV": -0.45, "percent_on_the_guest": 18}, "lowest_empty_orbital": {"eV": 0.39, "percent_on_the_guest": 39}}, "+1": {"no_atom_moved_in_this_functional": true, "nearest_atoms_Å": {"As": [2.37, 2.37, 2.38, 2.38]}, "guest_off_its_site_Å": 0.09, "largest_move_of_a_host_atom_Å": 0.17, "the_cell's_moment_μB": 1, "moment_on_the_guest_μB": 0.35, "highest_filled_orbital": {"eV": 0.2, "percent_on_the_guest": 36}, "lowest_empty_orbital": {"eV": 0.6, "percent_on_the_guest": 44}}, "0": {"is_settled": false, "nearest_atoms_Å": {"As": [2.4, 2.4, 2.4, 2.4]}, "guest_off_its_site_Å": 0.01, "largest_move_of_a_host_atom_Å": 0.13, "the_cell's_moment_μB": 2, "moment_on_the_guest_μB": 0.81, "highest_filled_orbital": {"eV": 0.39, "percent_on_the_guest": 39}, "lowest_empty_orbital": {"eV": 0.79, "percent_on_the_guest": 43}}, "-1": {"is_settled": false, "nearest_atoms_Å": {"As": [2.42, 2.42, 2.42, 2.42]}, "guest_off_its_site_Å": 0.01, "largest_move_of_a_host_atom_Å": 0.07, "the_cell's_moment_μB": 3, "moment_on_the_guest_μB": 1.26, "highest_filled_orbital": {"eV": 0.55, "percent_on_the_guest": 42}, "lowest_empty_orbital": {"eV": 1.16, "percent_on_the_guest": 51}}}}, "HSE06": {"moments_and_shares": "Hirshfeld's and Voronoi's, in our DFT code", "nearest_atoms_of_the_replaced_atom_Å": {"As": [2.48, 2.48, 2.48, 2.48]}, "by_charge": {"+2": {"nearest_atoms_Å": {"As": [2.37, 2.37, 2.37, 2.38]}, "guest_off_its_site_Å": 0.01, "largest_move_of_a_host_atom_Å": 0.11, "the_cell's_moment_μB": 0, "highest_filled_orbital": {"eV": -0.53, "percent_on_the_guest": 7}, "lowest_empty_orbital": {"eV": 0.73, "percent_on_the_guest": 27}}, "+1": {"nearest_atoms_Å": {"As": [2.38, 2.39, 2.39, 2.39]}, "guest_off_its_site_Å": 0.09, "largest_move_of_a_host_atom_Å": 0.15, "the_cell's_moment_μB": 1, "moment_on_the_guest_μB": 0.41, "highest_filled_orbital": {"eV": 0.12, "percent_on_the_guest": 22}, "lowest_empty_orbital": {"eV": 0.95, "percent_on_the_guest": 30}}, "0": {"no_atom_moved_in_this_functional": true, "nearest_atoms_Å": {"As": [2.4, 2.4, 2.4, 2.4]}, "guest_off_its_site_Å": 0.01, "largest_move_of_a_host_atom_Å": 0.13, "the_cell's_moment_μB": 2, "moment_on_the_guest_μB": 0.92, "highest_filled_orbital": {"eV": 0.29, "percent_on_the_guest": 24}, "lowest_empty_orbital": {"eV": 1.15, "percent_on_the_guest": 30}}, "-1": {"nearest_atoms_Å": {"As": [2.43, 2.43, 2.43, 2.43]}, "guest_off_its_site_Å": 0.01, "largest_move_of_a_host_atom_Å": 0.05, "the_cell's_moment_μB": 3, "moment_on_the_guest_μB": 1.48, "highest_filled_orbital": {"eV": 0.46, "percent_on_the_guest": 26}, "lowest_empty_orbital": {"eV": 1.62, "percent_on_the_guest": 36}}}}, "DD-RSH-CAM": {"moments_and_shares": "Hirshfeld's and Voronoi's, in our DFT code", "nearest_atoms_of_the_replaced_atom_Å": {"As": [2.48, 2.48, 2.48, 2.48]}, "by_charge": {"+2": {"nearest_atoms_Å": {"As": [2.36, 2.36, 2.36, 2.37]}, "guest_off_its_site_Å": 0.01, "largest_move_of_a_host_atom_Å": 0.12, "the_cell's_moment_μB": 0, "highest_filled_orbital": {"eV": -0.54, "percent_on_the_guest": 4}, "lowest_empty_orbital": {"eV": 0.81, "percent_on_the_guest": 26}}, "+1": {"nearest_atoms_Å": {"As": [2.38, 2.38, 2.39, 2.39]}, "guest_off_its_site_Å": 0.09, "largest_move_of_a_host_atom_Å": 0.16, "the_cell's_moment_μB": 1, "moment_on_the_guest_μB": 0.43, "highest_filled_orbital": {"eV": 0.08, "percent_on_the_guest": 20}, "lowest_empty_orbital": {"eV": 1.02, "percent_on_the_guest": 28}}, "0": {"no_atom_moved_in_this_functional": true, "nearest_atoms_Å": {"As": [2.4, 2.4, 2.4, 2.4]}, "guest_off_its_site_Å": 0.01, "largest_move_of_a_host_atom_Å": 0.13, "the_cell's_moment_μB": 2, "moment_on_the_guest_μB": 0.98, "highest_filled_orbital": {"eV": 0.25, "percent_on_the_guest": 22}, "lowest_empty_orbital": {"eV": 1.18, "percent_on_the_guest": 28}}, "-1": {"nearest_atoms_Å": {"As": [2.43, 2.43, 2.43, 2.43]}, "guest_off_its_site_Å": 0.01, "largest_move_of_a_host_atom_Å": 0.05, "the_cell's_moment_μB": 3, "moment_on_the_guest_μB": 1.56, "highest_filled_orbital": {"eV": 0.37, "percent_on_the_guest": 23}, "lowest_empty_orbital": {"eV": 1.75, "percent_on_the_guest": 35}}}}}, "structure": {"host": {"relaxed_in": "r²SCAN+rVV10", "relaxed_by": "our DFT code", "cell": {"a": 5.973}, "sites": [["In", "3c", 0, 0.5, 0.5], ["Al", "1a", 0, 0, 0], ["As", "4e", 0.2392, 0.2392, 0.2392]], "starting_structure": "an ordered model of a disordered alloy, made by putting other elements into a structure from the Materials Project or the Crystallography Open Database and relaxing it with the learned potential PET-OMat"}, "defect_in_r²SCAN+rVV10": {"supercell_vectors_Å": [[-5.973, -5.973, 5.973], [-5.973, 5.973, 5.973], [-5.973, 0.0, -11.945]], "the_16_nearest_atoms_from_the_guest_by_charge_Å": {"+2": [["As", 1.38, 1.36, 1.36], ["As", -1.35, 1.36, -1.38], ["As", 1.38, -1.34, -1.38], ["As", -1.38, -1.36, 1.37], ["In", 0.06, -2.97, 2.98], ["In", -2.98, -2.97, -0.05], ["In", 2.99, -2.96, 0.03], ["In", -0.05, -2.97, -3.0], ["In", -0.02, 3.0, 2.97], ["In", -2.98, 2.99, 0.02], ["In", -2.98, 0.05, 3.01], ["In", -3.0, -0.03, -3.0], ["In", 0.03, 3.0, -3.0], ["In", 3.02, -0.03, 2.99], ["In", 3.01, 3.0, -0.04], ["In", 3.0, 0.05, -3.02]], "+1": [["As", 1.37, 1.41, 1.33], ["As", -1.37, 1.42, -1.32], ["As", 1.47, -1.23, -1.41], ["As", -1.46, -1.23, 1.42], ["In", 0.03, -2.84, 2.95], ["In", -0.02, -2.84, -2.95], ["In", -3.0, -2.88, -0.01], ["In", 3.01, -2.88, 0.02], ["In", -3.0, 0.06, -2.97], ["In", 3.0, 0.06, 2.97], ["In", 0.01, 3.03, -2.95], ["In", 0.0, 3.03, 2.96], ["In", 3.0, 3.05, -0.02], ["In", -3.0, 3.06, 0.02], ["In", 3.05, 0.11, -3.04], ["In", -3.05, 0.11, 3.05]], "0, not settled": [["As", -1.43, -1.3, 1.43], ["As", 1.42, 1.31, 1.43], ["As", 1.43, -1.31, -1.43], ["As", -1.43, 1.31, -1.42], ["In", -2.97, -2.92, 0.0], ["In", 0.01, -2.92, 2.97], ["In", 2.98, -2.92, -0.01], ["In", 0.0, -2.93, -2.97], ["In", 2.98, 2.92, 0.0], ["In", -2.97, 2.93, 0.0], ["In", 0.01, 2.93, 2.97], ["In", -0.01, 2.93, -2.97], ["In", -3.03, -0.01, -3.04], ["In", 3.04, -0.01, 3.03], ["In", -3.04, 0.0, 3.03], ["In", 3.05, -0.01, -3.04]], "-1, not settled": [["As", 1.4, -1.39, -1.4], ["As", 1.4, 1.4, 1.39], ["As", -1.39, 1.4, -1.4], ["As", -1.4, -1.4, 1.39], ["In", -2.97, -0.03, 2.97], ["In", 2.98, 0.03, 2.97], ["In", -2.96, 0.03, -2.98], ["In", -2.96, 2.99, -0.03], ["In", 0.03, 2.99, 2.97], ["In", 2.98, -0.02, -2.98], ["In", -0.03, -2.98, 2.98], ["In", -2.98, -2.98, 0.03], ["In", 2.98, -2.98, -0.04], ["In", -0.02, 2.99, -2.98], ["In", 2.97, 2.99, 0.02], ["In", 0.04, -2.98, -2.99]]}}}, "notes": {"on all the methods": ["Charges from +4 to −4 were calculated, in a supercell of 48 atoms whose images lie 10.3 Å apart. There, at one mean-value k-point, away from Γ, VASP relaxed 55 defect structures with PBEsol, and then, with r²SCAN+rVV10, the best at each charge that the defect held. A relaxation stops, often at its first step in the second functional, once it is predicted to gain under 4 meV more in the first or 8 meV in the second (16 after its first step), and that gain is counted. One that runs out of steps may have up to 50 meV left. The size correction (after Kumagai and Oba) uses a static permittivity of 13.6. Of the structures in PBEsol, 20 began from random distortions, at charges of +2, +1, 0, −1 and −2. Where PBEsol left other forms near the best there, the lowest few were relaxed in r²SCAN+rVV10 too. That stage found no clearly lower state that is counted.", "An electron that might trap itself beside it wasn't sought.", "Only the nearest neighbours are listed, so longer bonds may be left out.", "Every value leaves out spin–orbit coupling, which in r²SCAN+rVV10 narrows the host's gap by 0.10 eV (14%). It is strong in the 5d shell of Ir, so any level or spin that involves that shell is less sure.", "The host was relaxed with its symmetry kept. On a coarser k-mesh that both codes took, VASP's gap with the supercell's PAW files differs from our DFT code's in HSE06 by −0.013 eV (−1.3%), and in DD-RSH-CAM by −0.074 eV (−6.4%). The conduction-band bottom is set by our DFT code's gap, so depths below it from VASP's cells would change by as much against VASP's own.", "DD-RSH-CAM's share of exact exchange comes from the electronic permittivity in r²SCAN, and wasn't made self-consistent. Fitted to the screening in the random-phase approximation on r²SCAN's bands, its inverse range is 1.17 Å⁻¹.", "The search can still miss a lower structure. In 91 settled defects of a random sample, twelve further random starting structures at each charge that they held lowered the least energy at some Fermi level by over 0.1 eV in 11, in r²SCAN's first supercell. The median of those falls was 0.4 eV (17% of the gap), and the largest 1.9 eV. Counting unstable charges too, 27 of 424 states fell by over 0.1 eV. This record's values include no such further random structures.", "To scale any error here, 0.1 eV is 9.6% of this crystal's gap in HSE06. The tests and other runs of ours that the methods' notes cite mostly used earlier builds of the programs."], "on r²SCAN+rVV10": ["Aligned by the mean electrostatic potential, HSE06's valence-band top lies 0.17 eV below r²SCAN+rVV10's, and its conduction-band bottom 0.13 eV above r²SCAN+rVV10's, whose gap is 0.74 eV with the supercell's settings. Unless it is said below, a deep level stays put while those edges move, so its depth changes by that edge's shift.", "With r²SCAN+rVV10, VASP also relaxed the states that are stable or nearly so in a larger supercell, of 96 atoms whose images lie 14.6 Å apart, and corrected them likewise. That changed their energies by −0.38 eV at +2, −0.23 eV at +1, −0.11 eV at 0 and −0.09 eV at −1. In that cell they and the perfect crystal were last relaxed with four k-points in place of one, which by itself changed their energies by up to 0.06 eV. The results include those changes, while the structures and the relaxation that follows a capture are the first cell's. Any other charge takes the change of the nearest one that was repeated. Counting from the valence-band top, the first cell alone gave (+2/+1) at 0.19 eV; (+1/0) at 0.56 eV; (0/−1) at 0.92 eV. A still larger cell might move (+2/+1), (+1/0) and the formation energy by up to as much again, either way.", "At a charge of 0, with two unpaired electrons and 60% of the atoms' spin on one Ir, it has 4 As at 2.40 Å, where Al had 4 As at 2.47 Å. At a charge of −1, with three unpaired electrons and 62% of the atoms' spin on one Ir, it has 4 As at 2.42 Å, where Al had 4 As at 2.47 Å. At a charge of +1, with one unpaired electron and 53% of the atoms' spin on one Ir, it has 4 As at 2.37 Å, where Al had 4 As at 2.47 Å. At a charge of +2, it has 4 As at 2.36 Å, where Al had 4 As at 2.47 Å.", "These energies put the crystal 8 meV per atom above its competing phases of other formulas, which is within the functional's error, so it is taken as level with them, which narrows the chemical potentials' range or fixes them.", "At a charge of 0 the defect can capture a hole from the valence-band top, which frees 0.68 eV. The atoms then move, by 2.9 amu^½ Å in mass-weighted distance, and give 0.12 eV to phonons, so the emission peaks at 0.56 eV. Of that relaxation, 0.02 eV is the correction for the cell's size, mostly for the ions' polarisation beyond it. The motion and its forces are only those within the cell. By the forces that set off that motion, the phonons' mean energy is 20 meV, and so the Huang–Rhys factor is 6.3. That makes the band 0.12 eV wide at half its height in the cold, and 0.19 eV at 300 K. The two states' parabolas cross 0.63 eV up, which is the classical barrier to capture without light. Any error in HSE06's gap passes into these energies. Stiff modes rule the phonons' mean energy, so the Huang–Rhys factor is a lower bound. This isn't the light of a transition within Ir's own d or f shells, which wasn't calculated. In our tests of an earlier version of this method in GaN, emission peaks were 0.15 to 0.9 eV too low, or 4 to 26% of its gap.", "Where Ir has a partly filled d or f shell, its levels are less sure, since r²SCAN misplaces such a shell. The spin isn't settled, since in the first supercell, with no unpaired electrons the charge of 0 lies only about 0.02 eV higher than with two; and with one unpaired electron the charge of −1 lies only about 0.07 eV higher than with three.", "With the Fermi level at the valence-band top, the formation energy is 3.93 eV at a charge of +4, 7.49 eV at −3 and 9.69 eV at −4. By these runs those charges are never stable, and in a larger cell the defect may not keep them.", "At a charge of +3 and −2, where it isn't stable, the last carriers may be the band's own, which only so small a cell holds near the defect. The level (0/−1) lies inside r²SCAN's own conduction band, and would leave the gap if it moved with that edge to HSE06's. The level (0/−1) lies so near the conduction-band bottom that the charge −1 may not be stable.", "The chemical potentials rest on energies at 0 K in r²SCAN+rVV10, by our DFT code, of the elements, the host and any competing phases, each relaxed within its symmetry and searched for lower magnetic states in small cells. Those phases were picked from lists of known and predicted crystals by earlier calculations and learned potentials' estimates, so one may have been missed. Unmeasured cells that seem to be only the host with a little of the guest weren't counted."], "on HSE06": ["Our DFT code then relaxed the perfect cell and twelve of the defect's structures in HSE06, on the same lattice but without dispersion forces. The perfect cell's atoms hardly moved. The valence-band top and the gap of 1.04 eV are HSE06's by our DFT code for the crystal's own cell, whose atoms were relaxed likewise, but on a k-mesh and with its symmetry kept. That hardly changed the gap.", "At each structure's end our DFT code searched for a lower electronic state, with the net spin free. The atoms were held in that search, so it can miss a state that is lower only once they have moved. For the states that count it found none more than 0.03 eV lower.", "With r²SCAN+rVV10, VASP also relaxed the states that are stable or nearly so in a larger supercell, of 96 atoms whose images lie 14.6 Å apart, and corrected them likewise. That changed their energies by −0.38 eV at +2, −0.23 eV at +1, −0.11 eV at 0 and −0.09 eV at −1. In that cell they and the perfect crystal were last relaxed with four k-points in place of one, which by itself changed their energies by up to 0.06 eV. HSE06 wasn't run in that cell, and its energies at those charges are given the same changes. A still larger cell might move a level by up to as much again, either way. Any other charge takes the change of the nearest one that was repeated.", "As the Fermi level rises through the gap, the defect's charge goes from +2 to +1, then 0, then −1. (+2/+1) lies 0.27 eV above the valence-band top and 0.77 eV below the conduction-band bottom. (+1/0) lies 0.63 eV above the valence-band top and 0.40 eV below the conduction-band bottom. (0/−1) lies 0.92 eV above the valence-band top and 0.12 eV below the conduction-band bottom.", "Counting from the valence-band top, the study from r²SCAN+rVV10's energies, in the same gap, has (+2/+1) at 0.34 eV; (+1/0) at 0.68 eV; (0/−1) at 0.95 eV.", "At a charge of 0, with two unpaired electrons and 46% of the atoms' spin on one Ir, it has 4 As at 2.40 Å, where Al had 4 As at 2.47 Å. At a charge of +1, with one unpaired electron and 41% of the atoms' spin on one Ir, it has 4 As at 2.39 Å, where Al had 4 As at 2.47 Å. At a charge of −1, with three unpaired electrons and 49% of the atoms' spin on one Ir, it has 4 As at 2.43 Å, where Al had 4 As at 2.47 Å. At a charge of +2, it has 4 As at 2.37 Å, where Al had 4 As at 2.47 Å.", "The defect's own relaxation in HSE06 gained 0.01 eV at +4, 0.01 eV at +3, 0.01 eV at +2, 0.01 eV at +1, 0.00 eV at 0, 0.01 eV at −1, 0.01 eV at −2, 0.00 eV at −3 and 0.01 eV at −4.", "At a charge of 0 the defect can capture a hole from the valence-band top, which frees 0.63 eV. The atoms then move, by 3.0 amu^½ Å in mass-weighted distance, and give 0.15 eV to phonons, so the emission peaks at 0.48 eV. Of that relaxation, 0.03 eV is the correction for the cell's size, mostly for the ions' polarisation beyond it. The motion and its forces are only those within the cell. By the forces that set off that motion, the phonons' mean energy is 20 meV, and so the Huang–Rhys factor is 7.7. That makes the band 0.13 eV wide at half its height in the cold, and 0.21 eV at 300 K. The two states' parabolas cross 0.38 eV up, which is the classical barrier to capture without light. Any error in HSE06's gap passes into these energies. Stiff modes rule the phonons' mean energy, so the Huang–Rhys factor is a lower bound. This isn't the light of a transition within Ir's own d or f shells, which wasn't calculated. This hybrid's light, as it's calculated here, wasn't checked against measurement.", "Where Ir has a partly filled d or f shell, its levels are less sure, since its starting structures and spins come from semilocal functionals, and a hybrid too can misplace such a shell. That near the valence-band top, and at so high a charge, (+2/+1) may not lie in the gap at all, given the error of the correction for the cell's size."], "on DD-RSH-CAM": ["Our DFT code then relaxed the perfect cell and twelve of the defect's structures in DD-RSH-CAM, on the same lattice but without dispersion forces. The perfect cell's atoms hardly moved. The valence-band top and the gap of 1.15 eV are DD-RSH-CAM's by our DFT code for the crystal's own cell, whose atoms were relaxed likewise, but on a k-mesh and with its symmetry kept. That hardly changed the gap. DD-RSH-CAM's share of exact exchange falls from 100% at short range to 9% at long range, which is the inverse of the crystal's electronic permittivity, and is half way between at 0.4 Å.", "At each structure's end our DFT code searched for a lower electronic state, with the net spin free. The atoms were held in that search, so it can miss a state that is lower only once they have moved. For the states that count it found none more than 0.03 eV lower.", "With r²SCAN+rVV10, VASP also relaxed the states that are stable or nearly so in a larger supercell, of 96 atoms whose images lie 14.6 Å apart, and corrected them likewise. That changed their energies by −0.38 eV at +2, −0.23 eV at +1, −0.11 eV at 0 and −0.09 eV at −1. In that cell they and the perfect crystal were last relaxed with four k-points in place of one, which by itself changed their energies by up to 0.06 eV. DD-RSH-CAM wasn't run in that cell, and its energies at those charges are given the same changes. A still larger cell might move a level by up to as much again, either way. Any other charge takes the change of the nearest one that was repeated.", "As the Fermi level rises through the gap, the defect's charge goes from +2 to +1, then 0, then −1. (+2/+1) lies 0.28 eV above the valence-band top and 0.87 eV below the conduction-band bottom. (+1/0) lies 0.64 eV above the valence-band top and 0.52 eV below the conduction-band bottom. (0/−1) lies 0.89 eV above the valence-band top and 0.26 eV below the conduction-band bottom.", "Counting from the valence-band top, the study from r²SCAN+rVV10's energies, in HSE06's gap of 1.0 eV, has (+2/+1) at 0.34 eV; (+1/0) at 0.68 eV; (0/−1) at 0.95 eV. That puts (+2/+1) 0.70 eV, (+1/0) 0.35 eV and (0/−1) 0.09 eV below HSE06's conduction-band bottom.", "At a charge of 0, with two unpaired electrons and 49% of the atoms' spin on one Ir, it has 4 As at 2.40 Å, where Al had 4 As at 2.47 Å. At a charge of +1, with one unpaired electron and 43% of the atoms' spin on one Ir, it has 4 As at 2.38 Å, where Al had 4 As at 2.47 Å. At a charge of −1, with three unpaired electrons and 52% of the atoms' spin on one Ir, it has 4 As at 2.43 Å, where Al had 4 As at 2.47 Å. At a charge of +2, it has 4 As at 2.36 Å, where Al had 4 As at 2.47 Å.", "The defect's own relaxation in DD-RSH-CAM gained 0.01 eV at +4, 0.01 eV at +3, 0.01 eV at +2, 0.01 eV at +1, 0.00 eV at 0, 0.01 eV at −1, 0.01 eV at −2, 0.00 eV at −3 and 0.01 eV at −4.", "At a charge of 0 the defect can capture a hole from the valence-band top, which frees 0.64 eV. The atoms then move, by 3.0 amu^½ Å in mass-weighted distance, and give 0.15 eV to phonons, so the emission peaks at 0.49 eV. Of that relaxation, 0.02 eV is the correction for the cell's size, mostly for the ions' polarisation beyond it. The motion and its forces are only those within the cell. By the forces that set off that motion, the phonons' mean energy is 20 meV, and so the Huang–Rhys factor is 7.3. That makes the band 0.13 eV wide at half its height in the cold, and 0.21 eV at 300 K. The two states' parabolas cross 0.41 eV up, which is the classical barrier to capture without light. Any error in DD-RSH-CAM's gap passes into these energies. Stiff modes rule the phonons' mean energy, so the Huang–Rhys factor is a lower bound. This isn't the light of a transition within Ir's own d or f shells, which wasn't calculated. This hybrid's light, as it's calculated here, wasn't checked against measurement.", "Where Ir has a partly filled d or f shell, its levels are less sure, since its starting structures and spins come from semilocal functionals, and a hybrid too can misplace such a shell. That near the valence-band top, and at so high a charge, (+2/+1) may not lie in the gap at all, given the error of the correction for the cell's size."]}, "run_times": ["HSE06 single point, with a search for lower states, in our DFT code, 2 runs (48 atoms): 197 to 751 s each on 8 vCPUs (AMD EPYC, Intel Xeon).", "HSE06 relaxation, with a search for lower states, in our DFT code, 13 runs (48 atoms): 168 to 1,464 s each on 8 vCPUs (AMD EPYC, Intel Xeon).", "HSE06 band edges of the host in our DFT code, 2 runs (8 atoms): 11 to 29 s each on 16 vCPUs (AMD EPYC, Intel Xeon).", "HSE06 relaxation of the host's own cell in our DFT code (8 atoms): 22 s on 8 vCPUs (Intel Xeon).", "DD-RSH-CAM single point, with a search for lower states, in our DFT code, 2 runs (48 atoms): 288 to 493 s each on 8 vCPUs (AMD EPYC, Intel Xeon).", "DD-RSH-CAM relaxation, with a search for lower states, in our DFT code, 13 runs (48 atoms): 293 to 2,222 s each on 8 vCPUs (AMD EPYC, Intel Xeon).", "DD-RSH-CAM band edges of the host in our DFT code, 2 runs (8 atoms): 16 to 19 s each on 16 vCPUs (AMD EPYC, Intel Xeon).", "DD-RSH-CAM relaxation of the host's own cell in our DFT code (8 atoms): 57 s on 8 vCPUs (Intel Xeon).", "HSE06 single point of a reference in our DFT code, 2 runs (1 atoms): 9 to 16 s each on 8 vCPUs (AMD EPYC).", "r²SCAN+rVV10 single point, with a search for lower states, in our DFT code, 5 runs (48 atoms): 60 to 324 s each on 8 vCPUs (AMD EPYC, Intel Xeon).", "r²SCAN+rVV10 single point of a reference in our DFT code, 2 runs (1 atoms): 10 to 13 s each on 8 vCPUs (Intel Xeon).", "G₀W₀ of the host in our DFT code (8 atoms): 11 s on 16 vCPUs (AMD EPYC).", "G₀W₀ of a doped supercell in our DFT code (48 atoms): 235 s on 16 vCPUs (Intel Xeon)."]}